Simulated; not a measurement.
{"formula": "SrMgZnGa2", "space_group": "I-4m2", "property": "Bader charges", "method": {"name": "r²SCAN, with Bader's analysis of the density", "program": "our DFT code", "known_error": "In our tests on over 100 crystals, our DFT code's and VASP's mean charges of an element differed by 0.01 e in the median, and by about 0.3 e at most, in perchlorates, where our DFT code's match a calculation with all the electrons."}, "notes": ["A Bader charge is not an oxidation state: in a salt it's usually smaller, and in an alloy it also counts how the atoms share the space.", "Our own script averages the atoms' charges, and gives any maximum of the density on a bond between two like atoms of a non-metal or metalloid to those atoms.", "Electrons between the atoms, as in an electride, count as an atom's unless the density has a maximum there."], "values": {"mean_charges_e": {"Sr": 1.35, "Mg": 1.44, "Zn": -0.39, "Ga": -1.2}, "mean_basin_volumes_Å3": {"Sr": 19.9, "Mg": 7.6, "Zn": 22.4, "Ga": 29.8}}, "structure": {"cell": {"a": 4.413, "c": 11.246}, "sites": [["Sr", "2a", 0, 0, 0], ["Mg", "2c", 0, 0.5, 0.25], ["Zn", "2d", 0, 0.5, 0.75], ["Ga", "4e", 0, 0, 0.3881]], "relaxed_in": "r²SCAN", "starting_structure": "a calculated one from the Open Quantum Materials Database"}, "ground_state": {"method": "r²SCAN", "program": "our DFT code", "energy_above_hull_meV_per_atom": 24, "magnetic_order": "none"}, "run_times": {"this_property": ["Our DFT code, r²SCAN single point with Bader charges (5 atoms, 864 k-points): 21 s on 4 vCPUs (AMD EPYC)."]}}